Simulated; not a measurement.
{"reaction": "[ScCl3]2 → 2 ScCl3", "what": "Splitting the dimer of scandium trichloride, in the gas", "about": "Each species is calculated as one uncharged molecule in vacuum, in its lowest form found, whatever its form in a real solid, liquid or vapour. Molecules are chosen to fill series, and some have never been made.", "series": ["Splitting the dimer of MCl3, in the gas", "Splitting the dimer of ScZ3, in the gas"], "method": {"program": "The DFT code, in Gaussian basis sets, with all electrons and scalar relativity (X2C).", "structures": "Shapes, conformers and spins were searched with the learned potential OrbMol-v2. The lowest few of each spin were then relaxed in PBE0-D3(BJ), which also gave the harmonic vibrations. That used x2c-TZVPPall on C and H, and the energies' basis on other atoms.", "energies": "Single points on those structures, each with a search for lower electronic states, in x2c-TZVPPall (quadruple zeta from K on) with added diffuse functions, and with no counterpoise correction. Open shells are unrestricted, and so is a singlet where that lowers it. Each species has the spin that is lowest in ωB97M-V, which is the main method. ωB97M(2) is a double hybrid.", "CCSD(T)": "On restricted Hartree–Fock orbitals, in x2c-TZVPPall, plus MP2's change on going to x2c-QZVPPall with added diffuse functions. Hf to Hg instead have cc-pwCVTZ-PP and cc-pwCVQZ-PP, with core potentials. The valence is correlated, with any shells just under it, and the rest is frozen. It isn't extrapolated to a complete basis.", "thermal_terms": "An ideal gas at 1 bar, of rigid rotors with PBE0-D3(BJ)'s unscaled harmonic vibrations. The entropy of modes under about 100 cm⁻¹ is damped by Grimme's formula. Only one conformer counts, so entropies and free energies of floppy molecules are rough. All the methods share these terms, and the spin–orbit shift.", "charges_and_bond_orders": "Intrinsic charges and spin populations come from the DFT code's own form of intrinsic atomic orbitals, and bond orders are Wiberg–Mayer indices in similar orbitals.", "spin_orbit_coupling": "Only degenerate radicals' first-order lowering is counted, from their PBE0 orbitals, or for a free atom from the DFT code's built-in PBE atom."}, "check_against_measurements": "This reaction counts as unchecked, as the check had too few cases like it. On 20 measured enthalpies of splitting dimers (halides of Li, Na, K, Al, Ga, In, Sn and Fe, and Al2Me6), ωB97M-V is off by a mean of 5 kJ/mol (3.1%), and passes the marks that were set beforehand.", "check_of_the_search": "Of 139 random reactions that were searched again, with 2.5 times the effort and other random starts, 0 of 263 species and 2 of 32 saddles came out over 4 kJ/mol lower. The largest fall in a barrier was 41 kJ/mol (13%). The reaction enthalpies moved by a mean of 0.1 kJ/mol (0.04%). That leaves out 1 whose repeat hadn't ended.", "products_less_reactants": {"enthalpy_at_298_K_kJ_per_mol": {"ωB97M-V": 196.9, "PBE0-D3(BJ)": 197.0, "r²SCAN-D4": 195.7, "ωB97M(2)": 207.8, "CCSD(T)": 214.5}, "agreement": "The 5 values agree on its sign. They span 19 kJ/mol, or 10% of ωB97M-V's.", "its_parts_kJ_per_mol": {"ωB97M-V electronic energy": 202.0, "spin–orbit shift": 0.0, "PBE0-D3(BJ) zero-point energy": -3.7, "heating to 298 K": -1.4}, "PBE0-D3(BJ)_entropy_at_298_K_J_per_mol_K": 172, "ωB97M-V_Gibbs_energy_at_1_bar_kJ_per_mol": {"298 K": 146, "500 K": 109, "700 K": 72}, "D3(BJ)_dispersion's_part_of_PBE0's_value_kJ_per_mol": 18.6}, "ceilings_on_the_rate": {"method": "A rough ceiling, as no path was searched: the equilibrium constant, times the rate at which the two products would rejoin if every collision of hard spheres 5 Å across did so, and at most kT/h. A barrier to rejoining, a change of spin or the need to line up makes the real rate lower, perhaps by powers of ten. It's the forward rate alone, in the high-pressure limit, so a small molecule at a reactor's pressure can be far slower, and a surface far faster. The rates aren't checked against measurements, and an error of 10 kJ/mol changes one 8-fold at 300 °C. The methods share their entropies, whose error can be tenfold too, and isn't in the spread.", "200 °C": {"log10_of_the_rate_per_s": {"ωB97M-V": -3.2, "PBE0-D3(BJ)": -3.2, "r²SCAN-D4": -3.1, "ωB97M(2)": -4.4, "CCSD(T)": -5.1}, "spread_across_methods_in_powers_of_ten": 2.1, "in_ωB97M-V": {"set_by": "the products' parting", "ΔH_kJ_per_mol": 194, "log10_of_the_prefactor_of_exp(−ΔH/RT)_per_s": 18.2}}, "300 °C": {"log10_of_the_rate_per_s": {"ωB97M-V": 0.6, "PBE0-D3(BJ)": 0.6, "r²SCAN-D4": 0.7, "ωB97M(2)": -0.4, "CCSD(T)": -1.0}, "spread_across_methods_in_powers_of_ten": 1.7, "in_ωB97M-V": {"set_by": "the products' parting", "ΔH_kJ_per_mol": 192, "log10_of_the_prefactor_of_exp(−ΔH/RT)_per_s": 18.1}}, "400 °C": {"log10_of_the_rate_per_s": {"ωB97M-V": 3.3, "PBE0-D3(BJ)": 3.3, "r²SCAN-D4": 3.4, "ωB97M(2)": 2.4, "CCSD(T)": 1.9}, "spread_across_methods_in_powers_of_ten": 1.5, "in_ωB97M-V": {"set_by": "the products' parting", "ΔH_kJ_per_mol": 191, "log10_of_the_prefactor_of_exp(−ΔH/RT)_per_s": 18.1}}}, "species": [{"species": "[ScCl3]2", "name": "scandium trichloride dimer", "formula": "Cl6Sc2", "spin": "singlet", "starts_relaxed": {"by the learned potential": 56, "by DFT, until clearly higher": 3}, "in_PBE0-D3(BJ)": {"bonds_to_the_centre": [{"ligand": "Cl", "count": 2, "binds": "bridging", "distances_Å": {"Sc–Cl": [2.465, 2.466]}, "sum_of_those_bonds'_orders": 1.03, "ligand's_intrinsic_charge_e": -0.4}, {"ligand": "Cl", "count": 4, "distances_Å": {"Sc–Cl": 2.259}, "bond_order": 0.99, "relaxed_force_constant_N_per_m": 226, "ligand's_intrinsic_charge_e": -0.41}], "angles_degrees": {"Cl–Sc–Cl": [88, 112, 117]}, "distance_between_the_centres_Å": 3.549, "bond_order_between_the_centres": 0.02, "centre's_charge_e": {"intrinsic": 1.21, "Bader": 1.99}, "dipole_moment_D": 0.01, "highest_filled_level_eV": -9.41, "orbital_gap_eV": 5.99, "zero_point_energy_kJ_per_mol": 22.5, "entropy_at_298_K_J_per_mol_K": 488, "strongest_harmonic_infrared_bands_[cm⁻¹,km/mol]": [[110, 1], [283, 87], [336, 87], [417, 311], [483, 325]], "atoms_Å": "Sc 0.000 0.000 0.000; Cl -0.697 0.934 -2.172; Cl -0.820 1.188 1.737; Cl -0.253 -2.243 0.083; Sc 1.613 1.589 -2.734; Cl 2.311 0.652 -0.563; Cl 2.432 0.405 -4.474; Cl 1.865 3.831 -2.812"}}, {"species": "ScCl3", "name": "scandium trichloride", "formula": "Cl3Sc", "spin": "singlet", "starts_relaxed": {"by the learned potential": 16, "by DFT, until clearly higher": 3}, "in_PBE0-D3(BJ)": {"bonds_to_the_centre": [{"ligand": "Cl", "count": 3, "distances_Å": {"Sc–Cl": 2.269}, "bond_order": 0.94, "relaxed_force_constant_N_per_m": 221, "ligand's_intrinsic_charge_e": -0.44}], "angles_degrees": {"Cl–Sc–Cl": [120]}, "centre's_charge_e": {"intrinsic": 1.32, "Bader": 2.01}, "dipole_moment_D": 0.01, "highest_filled_level_eV": -9.26, "orbital_gap_eV": 6.06, "zero_point_energy_kJ_per_mol": 9.4, "entropy_at_298_K_J_per_mol_K": 330, "strongest_harmonic_infrared_bands_[cm⁻¹,km/mol]": [[481, 384]], "atoms_Å": "Sc 0.000 0.000 0.000; Cl -1.474 -0.930 -1.454; Cl -0.661 0.530 2.105; Cl 2.135 0.407 -0.653"}}], "notes_on_the_results": {"remarks": ["The dimer is bridged by 2 Cl."]}, "run_times": ["search over shapes, conformers and spins, with the learned potential OrbMol-v2, 2 runs (4 to 8 atoms): 13 to 69 s each on 4 vCPUs (AMD EPYC).", "PBE0-D3(BJ) relaxations and vibrations, in the DFT code (8 atoms): 382 s on 8 vCPUs (AMD EPYC).", "single points in four functionals, with PBE0's charges and bond orders, in the DFT code (8 atoms): 66 s on 8 vCPUs (AMD EPYC).", "PBE0-D3(BJ) relaxations and vibrations, in the DFT code (4 atoms): 143 s on 4 vCPUs (AMD EPYC).", "single points in four functionals, with PBE0's charges and bond orders, in the DFT code (4 atoms): 61 s on 4 vCPUs (AMD EPYC).", "CCSD(T) in a triple-zeta basis, and MP2 in a quadruple-zeta one, in the DFT code (8 atoms): 197 s on 16 vCPUs (AMD EPYC).", "CCSD(T) in a triple-zeta basis, and MP2 in a quadruple-zeta one, in the DFT code (4 atoms): 23 s on 8 vCPUs (AMD EPYC)."]}